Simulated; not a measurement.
{"formula": "Ca2PdO4", "space_group": "Pbam", "property": "elastic stiffness", "method": {"name": "r²SCAN, from the stresses under strains of about 1% with the atoms relaxed, at 0 K", "program": "dft", "known_error": "In our tests of r²SCAN on semiconductors and insulators without moments, the bulk modulus was typically 6% from the measured one (167 crystals), and the shear modulus 4%, mostly too high (57)."}, "notes": ["The constants are the independent ones, in Voigt's notation, with x along a and y in the plane of a and b.", "The first three moduli are a polycrystal's, as Hill's means of Reuss's and Voigt's bounds, and they give the sound speeds and the Debye temperature. The hydrostatic bulk modulus is a single crystal's, in the limit of zero pressure. The minimum conductivity is Cahill's estimate of what vibrations alone would carry in the same solid fully disordered, at high temperature, and isn't the crystal's.", "An elastically stable crystal can still have unstable vibrations."], "caution": "The crystal's structure or ground state is in some doubt; see the notes after the results.", "structure": {"cell": {"a": 5.756, "b": 9.422, "c": 3.204}, "sites": [["Ca", "4g", 0.0825, 0.3151, 0], ["Pd", "2b", 0, 0, 0.5], ["O", "4g", 0.213, 0.0488, 0], ["O", "4h", 0.1334, 0.8029, 0.5]], "relaxed_in": "r²SCAN", "starting_structure": "a calculated one from the Open Quantum Materials Database"}, "values": {"bulk_modulus_GPa": 126, "shear_modulus_GPa": 64.9, "young_modulus_GPa": 166, "poisson_ratio": 0.28, "elastically_stable": true, "elastic_constants_GPa": {"C11": 195, "C12": 101, "C13": 53.1, "C22": 186, "C23": 85.5, "C33": 277, "C44": 64.4, "C55": 68.9, "C66": 63.5}, "density_g_per_cm3": 4.79, "hydrostatic_bulk_modulus_GPa": 125, "bulk_modulus_bounds_GPa": [125, 126], "shear_modulus_bounds_GPa": [62.7, 67.2], "universal_anisotropy_index": 0.37, "bulk_over_shear_modulus": 1.93, "young_moduli_along_x_y_z_GPa": [140, 121, 237], "linear_compressibilities_along_x_y_z_per_TPa": [3.16, 2.66, 2.18], "longitudinal_sound_speed_km_per_s": 6.66, "transverse_sound_speed_km_per_s": 3.68, "mean_sound_speed_km_per_s": 4.1, "debye_temperature_K": 528, "minimum_lattice_thermal_conductivity_W_per_m_K": 1.5}, "ground_state": {"method": "r²SCAN", "program": "dft", "energy_above_hull_meV_per_atom": 0, "magnetic_order": "none"}, "notes_on_the_results": {"notes": ["The remaining notes are on the crystal's structure and ground state.", "In our tests on compounds of Rh, Ir, Pd, Pt or Au with oxygen or a halogen, so narrow a gap in r²SCAN was typically 45 to 65% narrower than HSE06's, which may itself be too wide."]}, "run_times": {"this_property": ["r²SCAN relaxation in a fixed cell for the elastic constants, 7 runs (14 atoms, 135 k-points): from 9 s to 16 s (both of those: 4 steps) on 16 vCPUs (AMD EPYC), summing to 86 s."]}}